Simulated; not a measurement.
{"formula": "Ti3TaC4", "space_group": "Cmmm", "property": "plasma frequency and Fermi velocity", "method": {"name": "r²SCAN", "program": "The DFT code and BoltzTraP2 26.3.1", "known_error": "In our tests on 28 metals, its plasma frequencies missed the measured ones by 13% in the median and were mostly too high, most of all in the magnets Fe and FeSn, at 1.7 and 2.6 times the measured."}, "notes": ["BoltzTraP2 interpolated the bands from 1024 irreducible k-points. The sums over the Fermi surface are at 300 K, without spin–orbit coupling. The plasma frequency is Drude's, unscreened. All electrons are taken to have one mean free path λ, which isn't calculated. Correlations that make electrons heavier are left out."], "values": {"plasma_frequency_eV": 5.29, "rms_fermi_velocity_1e5_m_per_s": 7.09, "resistivity_times_mean_free_path_1e-16_ohm_m2": 12.6, "lowest_plasma_frequency_eV": 5.28, "highest_plasma_frequency_eV": 5.3, "resistivity_times_mean_free_path_along_best_axis_1e-16_ohm_m2": 12.6, "resistivity_times_mean_free_path_along_worst_axis_1e-16_ohm_m2": 12.7}, "structure": {"cell": {"a": 6.172, "b": 8.722, "c": 3.09}, "sites": [["Ti", "2a", 0, 0, 0], ["Ti", "4f", 0.25, 0.25, 0.5], ["Ta", "2b", 0.5, 0, 0], ["C", "4h", 0.2478, 0, 0.5], ["C", "4i", 0, 0.249, 0]], "relaxed_in": "r²SCAN", "starting_structure": "a calculated one from the Alexandria database"}, "ground_state": {"method": "r²SCAN", "program": "dft", "energy_above_hull_meV_per_atom": 3, "magnetic_order": "none"}, "notes_on_the_results": {"notes": ["The plasma frequency is 5.30 eV along b, 5.30 along a and 5.28 along c, with a root mean square of 5.29.", "The resistivity times λ is 12.6 × 10⁻¹⁶ Ω m² along a, 12.6 along b and 12.7 along c, with a harmonic mean of 12.6."]}, "run_times": {"this_property": ["r²SCAN single point with band energies (8 atoms, 540 k-points, bands at 152 k-points): 17 s on 4 vCPUs (AMD EPYC).", "r²SCAN single point with band energies, 4 runs (8 atoms, 540 k-points): from 7 s (bands at 320 k-points) to 10 s (bands at 1,024 k-points) on 16 vCPUs (AMD EPYC), summing to 33 s.", "BoltzTraP2, band interpolation and Boltzmann transport, 3 runs (8 atoms): from 8 s (4 bands, 152 irreducible k-points) to 11 s (5 bands, 1,024 irreducible k-points) on 4 vCPUs (AMD EPYC), summing to 28 s.", "Together these used 12 vCPU-minutes."]}}